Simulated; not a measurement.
{"formula": "InVF2", "space_group": "R-3m", "property": "optical response and colour of a metal", "method": {"name": "r²SCAN+U+rVV10 (U = 1 eV on V)", "program": "dft", "known_error": "In our tests on 21 metals, its reflectance near 633 nm missed the measured one by 4 percentage points in the median, but by 19 to 28 in copper, TiN and AuAl₂, and in an earlier test by 38 in VN."}, "notes": ["The spectrum is that of independent particles, without local fields or spin–orbit coupling. The free electrons' damping isn't calculated, but taken as 0.1 eV. The transitions between bands are smeared by 0.1 eV, and their lifetimes, which would smooth peaks and dips, are left out.", "These are the figures of the magnetic order that is given, and can change much with that order. The plasma energy and colour can be far off if the moments are false. Its magnetic order, with its orbitals, has less symmetry than the structure, and so adds to any difference between polarisations. Domains, or warmth, would average that part out.", "The lowest plasmon is taken as the first energy at which ε₁ rises through zero with an ε₂ under 2, or under 5 if that zero is sharp. The strongest peak of energy loss can lie far higher.", "The remaining notes are on the crystal's structure and ground state.", "r²SCAN+U+rVV10 can choose the wrong magnetic order, or give one to a crystal that really has none."], "caution": "The crystal's structure or ground state is in some doubt; see the notes after the results.", "values": {"unscreened_plasma_energy_of_free_electrons_eV": 5.91, "polarisation_of_plasmon_and_onset": "across c", "lowest_plasmon_eV": 5.87, "interband_onset_eV": null, "reflectance_percent": {"450 nm": 66, "550 nm": 67, "633 nm": 67, "650 nm": 67}, "permittivity_at_633_nm": {"ε1": -7.8, "ε2": 1.6}, "interband_ε2": {"0.5 eV": 12, "0.75 eV": 13, "1 eV": 8.7, "1.25 eV": 3.0, "1.5 eV": 2.0, "2 eV": 1.1, "3 eV": 2.2, "5 eV": 0.74}, "plasmonic_quality_−ε1/ε2_at_633_nm": 4.8, "colour_CIELAB": {"L*": 85, "a*": 0, "b*": 0, "C*": 0}, "sunlight_absorbed_by_an_opaque_piece_percent": 34, "daylight_through_a_10_nm_film_percent": 60, "width_of_hyperbolic_range_eV": null, "absorption_of_a_small_sphere_in_water_um2_per_um3": {"400 to 700 nm": 20, "700 to 1350 nm": 0.86}, "mean_interband_ε2_from_800_to_2500_nm": 7.7}, "structure": {"cell": {"a": 3.198, "c": 24.943}, "sites": [["In", "3a", 0, 0, 0], ["V", "3b", 0, 0, 0.5], ["F", "6c", 0, 0, 0.1276]], "relaxed_in": "r²SCAN+U+rVV10 (U = 1 eV on V)", "starting_structure": "a calculated one from the Alexandria database"}, "ground_state": {"method": "r²SCAN+U+rVV10", "program": "dft", "energy_above_hull_meV_per_atom": 211, "magnetic_order": "antiferromagnetic"}, "notes_on_the_results": {"notes": ["A reflectance is a flat surface's at normal incidence, and the colour is that of its mirror reflection in daylight. They and ε are means over polarisations. The film is free-standing, and the sunlight is AM1.5G. The sphere is far smaller than the wavelength, and a value for a range is a mean over photon energy.", "The crystal is so anisotropic that the film is calculated from the whole tensor of ε, and not from its mean. The film's value is the daylight that passes through flat grains which are much wider than the wavelength, averaged over all their orientations, for unpolarised light that falls face on. A single crystal 10 nm thick would pass 34 to 74%, depending on its orientation. A film whose grains are far smaller than its thickness would pass 58%, by Bruggeman's effective medium. We haven't tested either model of the grains against a measured film, and grains of a size between them can give a value outside both.", "The free electrons' plasma energy is 5.91 eV (7.2 across c and 0.4 along c). The plasmon is given for light polarised across c, where the crystal conducts best. With the transitions between bands, the lowest plasmon lies at 5.87 eV, where that polarisation's ε₁ rises through zero and ε₂, with the free electrons' part, is 0.16. By axis, the lowest plasmons are: 5.87 eV across c and none under 8 eV (a zero at 0.16 eV is too damped) along c.", "Up to 8 eV, the mean ε₂ of the transitions between bands has local peaks of 13 at 0.7 eV, 2.5 at 3.1 eV, 0.74 at 5.0 eV and 6.8 at 6.8 eV. For light polarised across c, the ε₂ of the transitions between bands is already over 1 at 0.3 eV, the lowest energy that is looked at, so no onset is given. But it falls under 1 higher up. Counting only energies below 5 eV, it stays there longest from 2.51 eV, and that stretch ends at 9.36 eV. A clear window, in which it stays under 1 just above the plasmon, is looked for only where the plasmon lies under 5 eV.", "At 633 nm, by axis, ε is −14 + 2.3i across c and 5.2 + 0.22i along c. Depending on the polarisation, it reflects 92% across c and 15% along c, a contrast of 78 points by the unrounded values.", "Between 0.5 and 5 eV, a small sphere of it in water absorbs with its most prominent peak at 3.40 eV, where its cross-section for each volume is 405 μm² per μm³ and ε is −3.5 + 0.57i for the polarisation that absorbs most. The sphere's plasmon needs ε₁ near −3.5 and a small ε₂.", "From 0.3 eV, the lowest energy that is looked at, to 3.05 eV the crystal is hyperbolic: ε₁ is negative for one polarisation and positive for another, and in both larger in size than ε₂. The loss matters least at 2.16 eV, where ε is −11 + 1.8i across c and 5.7 + 0.63i along c. Its upper end is set by the positive ε₁, and just beyond it ε is 5.9 + 6.2i along c. The next widest such range is from 3.73 to 5.02 eV.", "The order of its spins splits polarisations that the structure makes alike, so its contrast between polarisations and any hyperbolic range may owe something to that order, and aren't given as values.", "The remaining notes are on the crystal's structure and ground state.", "The crystal's strongest bonds, judged by their lengths, formed layers before its relaxation, and now form a three-dimensional network.", "In its magnetic order, a distortion strains the crystal by up to 1.1%, which is averaged out in the structure that is given.", "The crystal comes out as a metal with its U, which suits insulators: a U favours moments, and an order of charges or orbitals that would open a gap can be missed."]}, "run_times": {"this_property": ["r²SCAN+U+rVV10 single point with independent-particle optics (8 atoms, 1,728 k-points, 95 bands, k·p interpolation between the k-points, spin-polarised): 2.7 min on 16 vCPUs (AMD EPYC)."]}}